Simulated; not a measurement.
{"formula": "SrCaTi2O6", "space_group": "Pmc2_1", "property": "relaxed structure and formation energy", "method": {"name": "r²SCAN", "program": "dft", "known_error": "On oxides and halides in our tests, it missed measured formation enthalpies by 0.07 eV per atom and volumes by 1% on average. Its competing phases and elements may have used any of our builds. Put on one zero, their energies agreed within 0.13 meV per atom in nine of ten, but about one magnetic run in fifty ended in another state."}, "notes": ["A learned potential took the relaxation's first steps, and DFT finished it. No distortion of lower symmetry was looked for, except any that an order of spins or orbitals brings, so the crystal may be unstable against one.", "The hull is built from a list of measured and predicted phases of these elements, in the same method. Most of those were relaxed by a learned potential and then loosely by DFT, which in a few left the potential's cell as it was.", "In our tests the cohesive energies of 22 transition metals missed by 0.4 eV per atom on average, and a compound carries its elements' errors in proportion.", "A label such as O1 counts that element's sites, in the structure's order.", "The formation energy is relative to fcc Sr (ferromagnetic in r²SCAN, unlike the real metal; the moments lower that metal by about 8 meV per Sr atom), fcc Ca, ω-Ti (lower in r²SCAN than its usual form) and O₂ molecules.", "The gap in r²SCAN is typically 20 to 30% too narrow, by our tests."], "structure": {"cell": {"a": 7.712, "b": 5.474, "c": 5.499}, "sites": [["Sr", "2a", 0, 0.2512, 0], ["Ca", "2b", 0.5, 0.2449, 0.0496], ["Ti", "4c", 0.255, 0.2541, 0.5239], ["O", "2a", 0, 0.2049, 0.5101], ["O", "2b", 0.5, 0.3168, 0.4894], ["O", "4c", 0.2286, 0.4738, 0.2286], ["O", "4c", 0.287, 0.0289, 0.783]], "relaxed_in": "r²SCAN", "before_relaxation": {"source": "a calculated one from the Alexandria database", "space_group": "Pmc2_1", "cell": {"a": 7.772, "b": 5.532, "c": 5.57}, "sites": [["Sr", "2a", 0, 0.2501, 0], ["Ca", "2b", 0.5, 0.2442, 0.0529], ["Ti", "4c", 0.2551, 0.2551, 0.5269], ["O", "2a", 0, 0.2039, 0.5079], ["O", "2b", 0.5, 0.3185, 0.4849], ["O", "4c", 0.228, 0.473, 0.2247], ["O", "4c", 0.2879, 0.031, 0.7807]]}}, "values": {"formation_energy_eV_per_atom": -3.437, "energy_above_hull_meV_per_atom": 13, "cohesive_energy_eV_per_atom": 6.47, "band_gap_eV": 2.76, "gap_is_direct": false, "least_direct_gap_eV": 2.79, "density_g_per_cm3": 4.57, "volume_Å3_per_atom": 11.61, "magnetic_order": "none", "dimensions_of_bonding": 3, "is_polar": true, "nearest_neighbours_Å": {"Ti–O": 1.88, "Ca–O": 2.42, "Sr–O": 2.48}, "neighbours": {"Sr": "12 O at 2.48 to 3.11 Å [distorted SrO₁₂ cuboctahedron]", "Ca": "12 O (8 at 2.42 to 2.63 and 4 at 3.09 to 3.14 Å) [distorted CaO₁₂ cuboctahedron]", "Ti": "6 O at 1.88 to 2.05 Å [TiO₆ octahedron, angles 85 to 95°]", "O1": "2 Ti at 1.99 Å (164° apart) and 4 Sr at 2.50 to 2.98 Å", "O2": "2 Ti at 1.93 Å (157° apart) and 4 Ca (2 at 2.42 to 2.45 and 2 at 3.09 to 3.11 Å)", "O3": "2 Ti at 1.88 and 2.03 Å (160° apart), 2 Sr at 2.48 and 2.76 Å and 1 Ca at 2.63 Å", "O4": "2 Ti at 1.90 and 2.05 Å (163° apart), 2 Ca at 2.50 and 2.57 Å and 2 Sr at 2.79 and 3.11 Å"}, "shortest_distances_of_other_pairs_Å": {"Ca–Ti": 3.22, "Sr–Ti": 3.27, "Ti–Ti": 3.78, "Ca–Ca": 3.84, "Sr–Ca": 3.87, "Sr–Sr": 3.87}, "lowest_mixture_of_other_formulas": [{"formula": "CaTiO3", "space_group": "Pnma", "share_of_atoms": 0.5, "formation_energy_eV_per_atom": -3.447, "structure_is_from": "the Materials Project"}, {"formula": "SrTiO3", "space_group": "I4/mcm", "share_of_atoms": 0.5, "formation_energy_eV_per_atom": -3.454, "structure_is_from": "the Materials Project"}], "energy_above_that_mixture_meV_per_atom": 13}, "notes_on_the_results": {"notes": ["Through its 12 O, Sr shares faces with 4 Sr, 2 Ca and 8 Ti, and corners with 4 Sr and 8 Ca. Through its 12 O, Ca shares faces with 2 Sr, 4 Ca and 8 Ti, and corners with 8 Sr and 4 Ca. Through its 6 O, Ti shares faces with 4 Sr and 4 Ca, and corners with 6 Ti (Ti–O–Ti 157 to 164°).", "Another structure of this formula, one from the Materials Project in space group Cmcm, lies 2 meV per atom above the crystal, which counts as a tie, and has nearly the same volume.", "No moments survive from a start with parallel spins.", "The band gap is indirect, from the zone-boundary point k = (0, 0.5, 0.5) to Γ. The least direct gap lies at Γ. Here k is in the reciprocal axes of the conventional cell."]}, "run_times": {"relaxation_and_ground_state": ["The learned potential PET-MAD, first guess at the structure, which DFT may not use (20 atoms): 12 s on 4 vCPUs (Intel Xeon).", "r²SCAN single point, 2 runs (20 atoms): 20 s (36 k-points, spin-polarised) and 33 s (200 k-points) on 4 vCPUs (AMD EPYC).", "r²SCAN relaxation (20 atoms, 36 k-points, 5 steps): 19 s on 4 vCPUs (AMD EPYC).", "r²SCAN single point with band energies (20 atoms, 36 k-points, bands at 71 k-points): 15 s on 16 vCPUs (AMD EPYC).", "r²SCAN single point with band energies (20 atoms, 36 k-points, bands at 19 k-points): 21 s on 4 vCPUs (AMD EPYC).", "Together these used 11 vCPU-minutes."]}}